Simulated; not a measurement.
{"formula": "CuS2O7", "space_group": "P-1", "property": "band gap", "method": {"name": "HSE06, without phonons or spin–orbit coupling", "program": "dft", "known_error": "In our tests on nine magnetic oxides of copper, HSE06's gap was always wider than the measured one, by 1.4 eV on average."}, "notes": ["Whether the gap is direct is judged in the zone of the magnetic cell, which is twice as large as the crystal's primitive cell and folds its bands.", "Excitations within a partly filled d shell can absorb light far below this gap.", "The remaining notes are on the crystal's structure and ground state.", "r²SCAN can choose the wrong magnetic order, or give one to a crystal that really has none."], "structure": {"cell": {"a": 5.047, "b": 6.774, "c": 8.173, "alpha": 88.65, "beta": 89.54, "gamma": 78.04}, "sites": [["Cu", "1a", 0, 0, 0], ["Cu", "1h", 0.5, 0.5, 0.5], ["S", "2i", 0.0448, 0.6339, 0.7415], ["S", "2i", 0.3718, 0.2474, 0.8136], ["O", "2i", 0.0791, 0.2028, 0.1536], ["O", "2i", 0.1444, 0.4676, 0.332], ["O", "2i", 0.1634, 0.1262, 0.8197], ["O", "2i", 0.2229, 0.4736, 0.8715], ["O", "2i", 0.2465, 0.6919, 0.6304], ["O", "2i", 0.4164, 0.8056, 0.0686], ["O", "2i", 0.4533, 0.2697, 0.6438]], "relaxed_in": "r²SCAN", "starting_structure": "a guess, made by putting other elements into another crystal's structure, and relaxing or resizing it with learned potentials"}, "values": {"band_gap_eV": 4.26, "gap_type": "direct", "least_direct_gap_eV": 4.26, "sizes_of_the_largest_moments_within_atomic_spheres_μB": {"Cu": 0.82}}, "ground_state": {"method": "r²SCAN", "program": "dft", "energy_above_hull_meV_per_atom": 0, "band_gap_eV": 1.44, "magnetic_order": "antiferromagnetic"}, "run_times": {"this_property": ["HSE06 single point with band energies (40 atoms, 16 k-points, bands at 5 k-points, spin-polarised): 2.3 min on 32 vCPUs (AMD EPYC)."]}}